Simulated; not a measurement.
{"formula": "FeCoRh2", "space_group": "P4/mmm", "property": "orbital make-up of the electronic states", "method": {"name": "r²SCAN, with Löwdin's projections of the states", "program": "our DFT code", "known_error": "In our tests on 61 crystals, our DFT code and VASP agreed within 0.05 eV on a centre and 1 point on a share nine times in ten, but another choice of orbitals often changes a share by 10 to 60% of itself, and typically moves a centre by 0.1 eV, or by 0.3 for an early metal's d and 0.7 for a metal's p."}, "notes": ["Our DFT code projects the states on free atoms' orbitals, made orthogonal by Löwdin's method, and our own script averages over energy, so counts and shares are approximate.", "A shell's centre is the mean energy of the middle 80% of its filled states, over all its element's atoms, and its marks are the means around their 10% and 90% points. Its count includes its share of the bonds, so a formally empty shell has one too.", "Energies are from the Fermi level, and states are counted down to −12 eV. A shell may have gaps between its marks, so its centre is a mean and needn't be a level. Weight in a distant band can pull a mark far out, and the centre too.", "Densities of states are of both spins, and are converged to about 5%, except beside narrow peaks and in dips. Those at the Fermi level are averaged over about 0.1 eV, so beside a steep edge they take in its tail.", "The rest of the states lies in shells that aren't named, such as most elements' outer s, or in no orbital, as between the atoms. Most metals' empty p shells aren't projected on, so their neighbours' counts and shares take in part of that weight.", "The remaining notes are on the crystal's structure and ground state.", "r²SCAN puts the magnetic metals Cr, Fe and Co too low in energy beside many of their compounds, so one that has been made can seem unstable, most of all where that element is among its competing phases.", "r²SCAN can give a metal moments that are too large, or that the real one lacks, and can choose the wrong order."], "caution": "The crystal's structure or ground state is in some doubt; see the notes after the results.", "values": {"filled_shells": {"Fe 3d": {"electrons_per_atom": 6.4, "centre_eV": -3.85, "lower_mark_eV": -5.7, "upper_mark_eV": -1.4}, "Co 3d": {"electrons_per_atom": 7.5, "centre_eV": -3.24, "lower_mark_eV": -5.3, "upper_mark_eV": -0.9}, "Rh 4d": {"electrons_per_atom": 8.4, "centre_eV": -3.15, "lower_mark_eV": -5.4, "upper_mark_eV": -1.2}}, "states_at_the_fermi_level_per_eV_per_atom": 0.57, "mean_states_per_eV_per_atom_in_ranges_from_the_fermi_level": {"−1.5 to 0 eV": 0.85, "−0.3 to 0 eV": 0.6, "0 to 0.3 eV": 0.61, "0 to 1.5 eV": 1.12}, "shares_at_the_fermi_level_percent": {"Rh 4d": 36, "Co 3d": 33, "Fe 3d": 20, "the rest": 11}, "states_at_the_fermi_level_per_eV_per_atom_of_its_element": {"Fe 3d": 0.46, "Co 3d": 0.76, "Rh 4d": 0.4}}, "structure": {"cell": {"a": 4.203, "c": 2.984}, "sites": [["Fe", "1a", 0, 0, 0], ["Co", "1c", 0.5, 0.5, 0], ["Rh", "2e", 0, 0.5, 0.5]], "relaxed_in": "r²SCAN", "starting_structure": "a calculated one from the Open Quantum Materials Database"}, "ground_state": {"method": "r²SCAN", "program": "our DFT code", "energy_above_hull_meV_per_atom": 14, "magnetic_order": "ferromagnetic"}, "notes_on_the_results": {"notes": ["Within 1.5 eV of the Fermi level the density of states, per eV and atom and averaged over about 0.1 eV, is highest (1.49) at +0.70 eV. Within 1.5 eV of the Fermi level it is lowest (0.48) at −0.65 eV.", "The remaining notes are on the crystal's structure and ground state.", "The crystal's relaxation moved far from the starting structure.", "The ground state leaves out spin–orbit coupling, which is strong on Rh, and can change or remove the moments, and with them the order and any gap."]}, "run_times": {"this_property": ["Our DFT code, r²SCAN single point with density of states (4 atoms, 972 k-points, 5,632-point k-mesh for the density of states, spin-polarised): 49 s on 4 vCPUs (AMD EPYC)."]}}